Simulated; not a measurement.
{"formula": "MgCdTe2", "space_group": "I-42d", "property": "Seebeck coefficient against doping and temperature", "of": {"carriers": "holes"}, "method": {"name": "Boltzmann equation at a constant relaxation time, on r²SCAN's bands with spin–orbit coupling and without rVV10", "program": "The DFT code and BoltzTraP2 26.3.1"}, "notes": ["BoltzTraP2 interpolated the bands from 107 k-points that symmetry leaves distinct, and misses further points near the edges by about 1 meV.", "Each mass is that of one parabolic band with as many holes and the same conductivity or Seebeck coefficient.", "The values without an axis are for grains of all orientations side by side.", "While one sign of carrier conducts, the coefficient depends on how the relaxation time changes with energy, and not on its length. The second set of values has scattering in proportion to the density of states, which in doped crystals missed measurements by more, nearly always falling short, and sometimes had the wrong sign.", "The highest power factor is sought among the dopings of 10¹⁷ to 10²¹ per cm³ that give the coefficient the carriers' own sign, and leave the Fermi level within 0.5 eV of the gap.", "Doping only moves the Fermi level in the static crystal's bands, which is crude at 10²¹ per cm³. Phonon drag and polarons are left out, and whether the crystal can be so doped or so heated isn't calculated.", "The remaining notes are on the crystal's structure and ground state.", "The gap in r²SCAN+rVV10 is typically 20 to 30% too narrow, by our tests.", "With spin–orbit coupling a gap in r²SCAN+rVV10 is usually too narrow, so it needn't be nearer the real one than the gap without."], "caution": "Some of these results are doubtful; see the notes after them.", "values": {"net_doping_per_cm3": [1e+18, 1e+19, 1e+20, 1e+21], "seebeck_coefficient_microvolt_per_K": {"300 K": [513, 317, 139, 42], "600 K": [609, 411, 222, 83], "900 K": [668, 470, 277, 114]}, "seebeck_coefficient_with_scattering_by_density_of_states_microvolt_per_K": {"300 K": [456, 263, 97, 15], "600 K": [549, 352, 165, 37], "900 K": [603, 405, 213, 59]}, "seebeck_coefficient_by_axis_microvolt_per_K": {"a": {"300 K": [513, 317, 139, 42], "600 K": [609, 411, 221, 81], "900 K": [667, 469, 275, 111]}, "c": {"300 K": [513, 317, 140, 42], "600 K": [609, 412, 222, 86], "900 K": [670, 473, 280, 121]}}, "conductivity_over_relaxation_time_1e18_per_ohm_m_s": {"300 K": [0.038, 0.38, 3.6, 30], "600 K": [0.035, 0.35, 3.4, 29], "900 K": [0.032, 0.32, 3.2, 28]}, "conductivity_over_relaxation_time_by_axis_1e18_per_ohm_m_s": {"a": {"300 K": [0.037, 0.37, 3.6, 30], "600 K": [0.035, 0.35, 3.4, 29], "900 K": [0.032, 0.32, 3.2, 27]}, "c": {"300 K": [0.038, 0.38, 3.7, 30], "600 K": [0.035, 0.35, 3.5, 30], "900 K": [0.033, 0.33, 3.2, 29]}}, "fermi_level_below_the_valence_band_top_eV": {"300 K": [-0.09, -0.02, 0.06, 0.27], "600 K": [-0.23, -0.11, 0.02, 0.26], "900 K": [-0.4, -0.23, -0.04, 0.23]}, "conductivity_mass_in_electron_masses": {"300 K": [0.75, 0.75, 0.77, 0.95], "600 K": [0.8, 0.81, 0.82, 0.97], "900 K": [0.87, 0.87, 0.88, 1.0]}, "seebeck_mass_in_electron_masses": {"300 K": [1.2, 1.2, 1.2, 1.4], "600 K": [1.2, 1.2, 1.2, 1.4], "900 K": [1.3, 1.3, 1.3, 1.4]}, "highest_power_factor_over_relaxation_time_1e10_W_per_m_K2_s": {"300 K": 7.1, "600 K": 21, "900 K": 37}, "doping_at_that_power_factor_per_cm3": {"300 K": 1e+20, "600 K": 4e+20, "900 K": 7e+20}, "seebeck_coefficient_at_that_power_factor_microvolt_per_K": {"300 K": 130, "600 K": 122, "900 K": 135}, "gap_of_these_bands_eV": 1.91}, "structure": {"cell": {"a": 6.471, "c": 12.977}, "sites": [["Mg", "4a", 0, 0, 0], ["Cd", "4b", 0, 0, 0.5], ["Te", "8d", 0.2441, 0.25, 0.125]], "relaxed_in": "r²SCAN+rVV10", "starting_structure": "a calculated one from the Materials Project"}, "ground_state": {"method": "r²SCAN+rVV10", "program": "dft", "energy_above_hull_meV_per_atom": 3, "magnetic_order": "none"}, "notes_on_the_results": {"notes": ["The bands have a gap of 1.91 eV, against a gap of 2.17 eV without spin–orbit coupling.", "Within 0.3 eV of their top, the valence bands have maxima at Γ (one valley, shared by 2 bands)."], "on_the_method": {"known_error": "In our only tests with gaps over 1 eV in r²SCAN, on three oxides and TiCoSb, whose gaps reach 2.2 eV, it fell short of all 14 measured coefficients, typically by a third."}}, "run_times": {"this_property": ["r²SCAN single point, 2 runs (8 atoms): 8 s (32 k-points) and 11 s (147 k-points) on 4 vCPUs (AMD EPYC).", "r²SCAN single point with band energies, 2 runs (8 atoms, 32 k-points): 6 s (bands at 3 k-points) and 11 s (bands at 39 k-points) on 4 vCPUs (AMD EPYC).", "r²SCAN+SOC single point with band energies, 3 runs (8 atoms, 32 k-points): from 17 s (bands at 20 k-points) to 31 s (bands at 70 k-points) on 16 vCPUs (AMD EPYC), summing to 65 s.", "r²SCAN+SOC single point with band energies (8 atoms, 32 k-points, bands at 3 k-points): 23 s on 4 vCPUs (AMD EPYC).", "BoltzTraP2, band interpolation and Boltzmann transport (8 atoms, 18 bands, 107 irreducible k-points): 9 s on 4 vCPUs (Intel Xeon).", "BoltzTraP2, band interpolation and search for valleys (8 atoms, 18 bands, 107 irreducible k-points): 8 s on 4 vCPUs (Intel Xeon).", "Together these used 22 vCPU-minutes."]}}